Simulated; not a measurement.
{"material": "amorphous Hf₀.₇Pr₀.₃O₁.₃₅N₀.₃₄ on GaN", "family": "amorphous insulators on GaN and silicon carbide", "design": {"channel": "GaN", "host": "Hf", "guest": "Pr", "share": 0.3, "nitrogen": 0.2}, "what": "band alignment of amorphous Hf₀.₇Pr₀.₃O₁.₃₅N₀.₃₄ on GaN(0001)", "method": "The line-up is the mean of 10 stacks in r²SCAN, and the insulator's edges are the median of 6 vibrating cells in dielectric-dependent PBE0. All were quenched with the learned potential PET-MAD. The channel's edges are HSE06's, with spin–orbit coupling. The code is our DFT code, but for the channel's lattice and spin–orbit shift and the permittivity, which are VASP's. The interfaces are abrupt, with no interlayer. A stack has a gap if r²SCAN gives it over 0.3 eV at its one k-point. The others are averaged in, and the barriers are unsound if they are the majority. The optical permittivity is from r²SCAN in VASP.", "check_against_measurements": {"summary": "Barriers for holes were compared with 18 photoemission values from three groups, mostly of simple oxides on GaN. A change of insulator within one group's values was 0.63 eV off, against 1.03 eV for predicting no change, but among the metal oxides alone it was hardly better than predicting no change. Barriers for electrons failed the same check (1.6 eV off, no better than no change), and oxynitrides, the interface's own dipole and the other properties are unchecked.", "properties": {"barrier for holes": {"bar": "missed, with an error in a change of 0.63 eV, where 0.5 was allowed and predicting no change gives 1.03", "least_change_taken_as_resolved": "0.65 eV"}}, "failed": {"barrier for electrons": "an error in a change of 1.63 eV, against a bar of 0.50 and 1.60 for predicting no change"}}, "known_limit": "Against 12 measured cases on GaN and SiC, ten of this method's conduction edges were within about 0.8 eV, as often high as low. MgO's was about 3 eV too low, and that of an oxide of Al and Ti 1.5 eV too high. So a change in the barrier for electrons between insulators was no better than predicting none. Where our DFT code holds a lanthanide's 4f shell in the core, it uses pslibrary's PAW files with an added f projector. That projector was set by agreement with VASP, so a repeat in VASP isn't wholly independent.", "caveats": ["The learned potential treated Pr as La. DFT has Pr with its 4f shell in the core, so the edges leave out any 4f levels.", "By our own rule, a cell is partly crystallised if its cations' strongest Bragg peak is over half a perfect crystal's. Glassy ones have 0.15 to 0.4 of it, and some lie between.", "The hybrid's gaps of these glasses can miss those of real films by about 2 eV either way. Silica's is 9.9 eV against a measured 8.9 (Afanas'ev and Stesmans, 2000), and MgO's barriers on GaN are 2.3 eV for holes and 0.1 for electrons, against a measured 1.2 and 2.8 (Supardan and colleagues, 2019)."], "against_photoemission": "This very pair wasn't compared. In the check's HfO₂ on GaN, the barrier for holes is 0.31 eV above the median of 2 series of measurements (whose values span 1.3 eV). Nitrogen moves the valence edge, and this design may miss by another amount.", "percent_of_stacks_with_a_gap": 100.0, "channel_gap_ev": 3.154, "values": {"electron_barrier_ev": 1.38, "hole_barrier_ev": -0.154, "insulator_gap_ev": 4.38, "density_g_cm3": 8.436, "optical_permittivity": 4.737}, "standard_errors_of_sampling": {"electron_barrier_ev": 0.16, "hole_barrier_ev": 0.135, "insulator_gap_ev": 0.128, "density_g_cm3": 0.041, "optical_permittivity": 0.034}, "partly_crystallised_but_counted_with_the_rest": {"stacks": "0 of 10", "cells_of_the_glass": "0 of 6"}, "definitions": "The barrier for holes is the channel's valence edge less the insulator's, and that for electrons is the insulator's conduction edge less the channel's. By our own rule, the glass's valence edge passes over one filled level for every 20 anions, which in oxides usually puts it 0.2 to 0.7 eV under the highest, and with nitrogen can put it further. Its conduction edge passes over up to as many empty levels that are spread over fewer than ten atoms.", "run_times": ["r²SCAN and HSE06 on the channel's crystal in our DFT code (4 atoms): 11 s on 16 vCPUs (Intel Xeon).", "melt, quench and vibrations of the glass with PET-MAD, 6 runs (99 atoms): 1,140 to 2,094 s each on 4 vCPUs (AMD EPYC).", "r²SCAN relaxation of the glass in our DFT code, 6 runs (99 atoms): 372 to 2,783 s each on 16 vCPUs (Intel Xeon).", "levels of the glass in our DFT code, once with HSE06 and twice with dielectric-dependent PBE0, 6 runs (99 atoms): 590 to 919 s each on 16 vCPUs (Intel Xeon).", "melt and quench of the insulator on the channel with PET-MAD, 10 runs (283 atoms): 913 to 1,667 s each on 16 vCPUs (AMD EPYC, Intel Xeon).", "r²SCAN relaxation of the stack in our DFT code, 10 runs (373 atoms): 559 to 2,962 s each on 16 vCPUs (Intel Xeon)."]}